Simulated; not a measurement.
{"formula": "Sr3ScAl2O8", "space_group": "C2/c", "property": "magnetic ground state among collinear orders", "method": {"name": "r²SCAN", "program": "dft", "known_error": "On insulators without a U in our tests, it told rightly whether a magnet has a net moment or is an antiferromagnet in 124 of 135, missed measured ordered moments by 0.4 μB on average, and gave an order to 9 of 22 that really have none. Its competing phases and elements may have used any of our builds. Put on one zero, their energies agreed within 0.13 meV per atom in nine of ten, but about one magnetic run in fifty ended in another state."}, "notes": ["The moments are spins alone, and a site's is that within a sphere whose radius is about 0.4 of its atom's shortest bond.", "A label such as O1 counts that element's sites, in the structure's order.", "Where the moments lie on non-metals, the gap in r²SCAN can be far narrower than a hybrid functional's."], "caution": "Some of these results are doubtful; see the notes after them.", "values": {"magnetic_order": "ferromagnetic", "kind_of_order_is_decided_in_this_method": false, "net_moment_μB_per_formula_unit": 1.0, "magnetisation_T": 0.06, "site_moments_μB": {"O1": 0.4}, "list_of_orders_from_another_structure_or_filling": [{"order": "parallel spins (0.3 μB on O)", "energy_meV_per_magnetic_atom": 0}, {"order": "spins opposed in 1/3 of the O–O pairs at 3.26 Å and half at 7.08 Å (0.3 μB on O)", "energy_meV_per_magnetic_atom": 5.8}, {"order": "spins opposed in 1/3 of the O–O pairs at 3.26 Å and all at 7.08 Å (0.3 μB on O)", "energy_meV_per_magnetic_atom": 7.8}, {"order": "spins opposed in none of the O–O pairs at 3.26 Å and all at 7.08 Å (0.3 μB on O)", "energy_meV_per_magnetic_atom": 9.7}]}, "structure": {"cell": {"a": 17.096, "b": 5.617, "c": 9.734, "beta": 124.39}, "sites": [["Sr", "4e", 0, 0.6862, 0.25], ["Sr", "8f", 0.1697, 0.2292, 0.2505], ["Sc", "4c", 0.25, 0.25, 0], ["Al", "8f", 0.1139, 0.2457, 0.524], ["O", "8f", 0.0054, 0.3314, 0.0748], ["O", "8f", 0.134, 0.0311, 0.9648], ["O", "8f", 0.1702, 0.4588, 0.4773], ["O", "8f", 0.176, 0.2423, 0.7414]], "relaxed_in": "r²SCAN", "starting_structure": "a calculated one from the Alexandria database"}, "ground_state": {"method": "r²SCAN", "program": "dft", "energy_above_hull_meV_per_atom": 60}, "notes_on_the_results": {"notes": ["By their coarse meshes of k-points, the list's energies can be several meV off.", "The runs in the list of orders had another structure, spin state or filling of the orbitals than the ground state, so their energies don't measure the coupling of its spins.", "The crystal's relaxation began in space group P-3m1 with 14 atoms in the primitive cell, and didn't keep that symmetry.", "The magnetic order is undecided, since the lowest states are too close to rank with confidence. One of them has opposed spins and no net moment, and the values are for another.", "This is the lowest state found from ten collinear starts. The list's distances and energies, per magnetic atom, are from rougher runs with fewer k-points, on the structure to which parallel spins first relaxed. With the two compared states relaxed and with the full k-points, the best other state lies 0.1 meV per magnetic atom higher. The best other state turns over less often than the simplest orders do, as with two layers up and two down, or unevenly, as with one spin in four. Against parallel spins, the lowest of the simplest lies at +7.8 meV per magnetic atom in the rougher runs. The gap depends on the order: in r²SCAN and on the same k-points, another state, with opposed spins and no net moment, has a gap that is 0.05 eV wider. The list leaves out further states, from +9.8 up. The atoms that count as magnetic here are 1/4 of the O.", "Parallel spins gain 298 meV per magnetic atom by a distortion that changes the crystal's symmetry, to which an opposed order led, and the comparison allows for that."]}}